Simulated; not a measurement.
{"formula": "Na8Bi2Te", "space_group": "Immm", "property": "orbital make-up of the electronic states", "method": {"name": "r²SCAN+rVV10, with Löwdin's projections of the states", "program": "our DFT code", "known_error": "In our tests on 61 crystals, our DFT code and VASP agreed within 0.05 eV on a centre and 1 point on a share nine times in ten, but another choice of orbitals often changes a share by 10 to 60% of itself, and typically moves a centre by 0.1 eV, or by 0.3 for an early metal's d and 0.7 for a metal's p."}, "notes": ["Our DFT code projects the states on free atoms' orbitals, made orthogonal by Löwdin's method, and our own script averages over energy, so counts and shares are approximate.", "A shell's centre is the mean energy of the middle 80% of its filled states, over all its element's atoms, and its marks are the means around their 10% and 90% points. Its count includes its share of the bonds, so a formally empty shell has one too.", "Energies are from the valence-band top, and states are counted down to −17 eV. A shell may have gaps between its marks, so its centre is a mean and needn't be a level. Weight in a distant band can pull a mark far out, and the centre too.", "The shares of the highest filled and the lowest empty state are means over any states that are degenerate with them. Those within 0.3 eV can differ, since a flatter band nearby can outweigh that state.", "These states are calculated without spin–orbit coupling, which would split Bi 6p and Te 5p, and could mix or swap the make-up of the band edges.", "The remaining notes are on the crystal's structure and ground state.", "The ground state's two gaps alone don't show whether spin–orbit coupling has inverted the bands.", "Without spin–orbit coupling, the gap in r²SCAN+rVV10 of a compound of Pb, Bi or Po can be far wider than the real one, as it is in PbTe and Bi₂Te₃.", "With spin–orbit coupling a gap in r²SCAN+rVV10 is usually too narrow, unless the bands are inverted, so it needn't be nearer the real one than the gap without."], "caution": "Some of these results are doubtful; see the notes after them.", "structure": {"cell": {"a": 5.331, "b": 7.349, "c": 16.029}, "sites": [["Na", "4g", 0, 0.276, 0], ["Na", "4i", 0, 0, 0.1848], ["Na", "8l", 0, 0.2354, 0.3488], ["Bi", "4j", 0.5, 0, 0.3222], ["Te", "2b", 0, 0.5, 0.5]], "relaxed_in": "r²SCAN+rVV10", "starting_structure": "a calculated one from the Alexandria database"}, "values": {"filled_shells": {"Bi 6s": {"electrons_per_atom": 1.8, "centre_eV": -9.68, "lower_mark_eV": -9.8, "upper_mark_eV": -9.1}, "Bi 6p": {"electrons_per_atom": 4.7, "centre_eV": -1.04, "lower_mark_eV": -2.1, "upper_mark_eV": -0.4}, "Te 5s": {"electrons_per_atom": 1.8, "centre_eV": -10.91, "lower_mark_eV": -10.9, "upper_mark_eV": -10.5}, "Te 5p": {"electrons_per_atom": 5.3, "centre_eV": -2.54, "lower_mark_eV": -3.1, "upper_mark_eV": -1.3}}, "shares_within_0.3_eV_of_the_valence_band_top_percent": {"Bi 6p": 92, "Te 5p": 2, "the rest": 6}, "shares_within_0.3_eV_of_the_conduction_band_bottom_percent": {"Bi 6s": 17, "Bi 6p": 11, "Te 5s": 8, "Te 5p": 3, "the rest": 61}, "shares_of_the_highest_filled_state_percent": {"Bi 6p": 98, "the rest": 2}, "shares_of_the_lowest_empty_state_percent": {"Bi 6s": 20, "Te 5s": 9, "the rest": 70}}, "ground_state": {"method": "r²SCAN+rVV10", "program": "our DFT code", "energy_above_hull_meV_per_atom": 17, "magnetic_order": "none"}, "notes_on_the_results": {"notes": ["The rest of the states lies in shells that aren't named, such as most elements' outer s, or in no orbital, as between the atoms. At the conduction-band bottom it is so large that the named shells are a poor description. Most metals' empty p shells aren't projected on, so their neighbours' counts and shares take in part of that weight."]}, "run_times": {"this_property": ["Our DFT code, r²SCAN+rVV10 single point with density of states (11 atoms, 6×6×6 k-mesh, 11×11×11 k-mesh for the density of states): 49 s on 16 vCPUs (Intel Xeon)."]}}